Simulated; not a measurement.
{"formula": "C2H6ClNO4S2", "space_group": "P2_1/c", "property": "spin–orbit splittings at the band edges", "method": {"name": "r²SCAN with spin–orbit coupling", "program": "dft", "known_error": "In our tests on 11 semiconductors with no atom heavier than tellurium, r²SCAN's split-off energies were typically 5% under the measured ones (in Carrier and Wei, arXiv:cond-mat/0403409), while its gaps are usually too narrow, and its spin splittings have had only one test against measurement (Sakano et al., arXiv:1205.3005)."}, "notes": ["The bands, and so the gap, were made self-consistent with spin–orbit coupling, with no atom moved.", "The crystal has an inversion, which with time reversal keeps every level twofold, so no band's spins are split.", "Coordinates of k are in the reciprocal axes of the conventional cell.", "The remaining notes are on the crystal's structure and ground state.", "In a crystal of molecules, the gap in r²SCAN+rVV10 was typically 35 to 45% narrower than by G₀W₀ in our tests."], "values": {"r²SCAN_gap_without_the_coupling_eV": 4.12, "r²SCAN_gap_with_the_coupling_eV": 4.12, "valence_top_at": "zone-boundary point k = (0.5, 0, 0)", "conduction_bottom_at": "zone-boundary point k = (0.5, 0, 0)", "valence_spin_splitting_meV": 0, "valence_spin_splitting_coefficient_α_eV_Å": 0, "conduction_spin_splitting_meV": 0, "conduction_spin_splitting_coefficient_α_eV_Å": 0}, "structure": {"cell": {"a": 7.655, "b": 10.019, "c": 11.675, "beta": 127.56}, "sites": [["C", "4e", 0.0195, 0.124, 0.3228], ["C", "4e", 0.371, 0.0284, 0.1098], ["H", "4e", 0.0334, 0.5271, 0.2304], ["H", "4e", 0.1189, 0.6911, 0.217], ["H", "4e", 0.1227, 0.116, 0.44], ["H", "4e", 0.2222, 0.0868, 0.0381], ["H", "4e", 0.379, 0.5556, 0.5539], ["H", "4e", 0.5183, 0.0897, 0.161], ["O", "4e", 0.0471, 0.2072, 0.1219], ["O", "4e", 0.1454, 0.588, 0.6834], ["O", "4e", 0.2721, 0.1764, 0.8585], ["O", "4e", 0.45, 0.1242, 0.6613], ["N", "4e", 0.3919, 0.092, 0.3476], ["S", "4e", 0.173, 0.2037, 0.2766], ["S", "4e", 0.3628, 0.54, 0.7446], ["Cl", "4e", 0.3503, 0.6633, 0.0501]], "relaxed_in": "r²SCAN+rVV10", "starting_structure": "a measured one from the Crystallography Open Database"}, "ground_state": {"method": "r²SCAN+rVV10", "program": "dft", "energy_above_hull_meV_per_atom": 374, "magnetic_order": "none"}, "notes_on_the_results": {"notes": ["Without the coupling, neither edge is a threefold level that lies clear of the other bands, so no split-off energy is given.", "The remaining notes are on the crystal's structure and ground state.", "Its volume ends 5% smaller than in the measured structure from which it began. The calculation leaves out thermal and zero-point expansion."]}, "run_times": {"this_property": ["r²SCAN single point, 2 runs (64 atoms): 11 s (16 k-points) and 22 s (60 k-points) on 16 vCPUs.", "r²SCAN single point with band energies (64 atoms, 16 k-points, bands at 61 k-points): 4 s on one H100 GPU.", "r²SCAN single point with band energies, 2 runs (64 atoms, 16 k-points): 25 s (bands at 20 k-points) and 35 s (bands at 31 k-points) on 4 vCPUs (AMD EPYC 9R45).", "r²SCAN+SOC single point with band energies (64 atoms, 16 k-points, with a search for the band edges over many further k-points): 47 s on 16 vCPUs (Intel Xeon).", "Together these used 25 vCPU-minutes and 4 s of an H100."]}}